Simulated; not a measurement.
{"formula": "MoPt9In2", "space_group": "P4/mmm", "property": "magnetocrystalline anisotropy and orbital moments", "method": {"name": "r²SCAN with spin–orbit coupling, in the projected form, by second variation, summed by tetrahedra", "program": "dft", "known_error": "On 20 ferromagnetic metals in our tests, given their measured structures and orders, it had the measured easy direction for 16 and the anisotropy constant within a factor of two for 10, but another order can reverse its sign. r²SCAN has no unique form for spins that can tilt. On 60 random magnets with small cells, in the DFT code but with smearing, older PAW data and coarser k-meshes, the spin–orbit part in its multicollinear form, which we trust less, differed from the projected form's by a median of 21%, and had the other sign for 6. In the projected form, second variation came within 10% of self-consistent runs for 56 of the 58 of those that had both."}, "notes": ["With so heavy an element, second variation can be a third off a self-consistent result.", "The anisotropy is for 0 K, and includes the dipolar energy. We haven't tested the orbital moments against measurements.", "An element's sites are numbered as they come in the structure.", "The remaining notes are on the crystal's structure and ground state.", "r²SCAN can give a metal moments that are too large, or that the real one lacks, and can choose the wrong order."], "caution": "The crystal's structure or ground state is in some doubt; see the notes after the results.", "values": {"anisotropy_constant_MJ_per_m3": 0.37, "anisotropy_energy_meV_per_magnetic_atom": 0.44, "easy_axis": "c", "direction_is_clear_of_the_k_point_error": true, "orbital_moments_μB": {"spins along c": {"Mo": 0.048, "Pt4": -0.013}, "spins along a": {"Mo": 0.026, "Pt4": -0.002}}}, "structure": {"cell": {"a": 3.987, "c": 11.985}, "sites": [["Mo", "1a", 0, 0, 0], ["Pt", "1c", 0.5, 0.5, 0], ["Pt", "2e", 0, 0.5, 0.5], ["Pt", "2h", 0.5, 0.5, 0.3292], ["Pt", "4i", 0, 0.5, 0.1573], ["In", "2g", 0, 0, 0.3341]], "relaxed_in": "r²SCAN", "starting_structure": "a calculated one from the Alexandria database"}, "ground_state": {"method": "r²SCAN", "program": "dft", "energy_above_hull_meV_per_atom": 0, "magnetic_order": "antiferromagnetic", "kind_of_order_is_decided_in_this_method": false}, "notes_on_the_results": {"notes": ["In the calculated order, spins are parallel out to 11.96 Å, and opposed in all of the Mo–Mo pairs at 11.98 Å and in none at 12.61 Å. The real crystal's pattern can be another.", "Spin–orbit coupling is added to the collinear state by second variation. In r²SCAN the spin moments within atomic spheres are Mo ±0.64 μB.", "The easy axis is c. Spins at right angles to it, along a, cost 0.44 meV per magnetic atom more, so K = 0.374 MJ/m³, to within about 0.061 from the k-points and how they are summed.", "In meV per magnetic atom, the energy along a less that along c is made of +0.398 from spin–orbit coupling in second variation with smearing, +0.050 from removing the smearing and −0.003 from the dipolar fields between the atoms (without a sample's shape). Half the change in each element's spin–orbit energy is Mo +0.129, Pt −0.094, In +0.012. That splits what two elements cause together equally between them, and would add up to the first part if second order were exact. Here the shares add up to +0.047, which is far from it, so they are at best a rough guide to which element causes the anisotropy.", "Orbital moments are means over a site's atoms, projected on orthogonalised (Löwdin) atomic orbitals, in second variation, and positive where parallel to the atom's spin.", "The dipolar part is summed over the spin density of the run without spin–orbit coupling. It leaves out each atom's field on itself, taking an atom to be all the points that lie nearest to it.", "In its projected form, r²SCAN sees the spin density only along the direction that is being tested, so a tilt of the spins away from that direction has no exchange field.", "By the DFT code's own check, second variation's spin–orbit part may be off even in sign, through terms of higher order in the coupling or too coarse a k-mesh.", "The finest k-mesh has 784 points. The directions' energies are summed on it by tetrahedra, which have no smearing but converge more slowly with the k-mesh. The density, the spin and orbital moments and the elements' shares have a Gaussian smearing of 0.1 eV. The PAW data and the cutoff, of 627 eV, are the defaults of the DFT code.", "The remaining notes are on the crystal's structure and ground state.", "The magnetic order is undecided, since the lowest states are too close to rank with confidence."]}, "run_times": {"this_property": ["r²SCAN single point (24 atoms, 98 k-points, spin-polarised): 52 s on 8 vCPUs (Intel Xeon).", "NumPy and SciPy, dipolar sum over the spin density: 14 s on 8 vCPUs (Intel Xeon).", "r²SCAN single point with force-theorem magnetic anisotropy, continued from the converged state, 2 runs (24 atoms, 98 k-points, spin-polarised): 2.7 min and 6.1 min (784-point k-mesh for the non-self-consistent bands) on 8 vCPUs (Intel Xeon).", "Together these used 79 vCPU-minutes."]}}